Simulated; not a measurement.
{"formula": "WIr2Zn", "space_group": "P4/mmm", "property": "relaxed structure and formation energy", "method": {"name": "r²SCAN", "program": "our DFT code", "known_error": "On alloys and other crystals with few anions or none in our tests, it missed measured formation enthalpies by 0.05 eV per atom and volumes by 1.5% on average. Its competing phases and elements may have used one too. Put on one zero, their energies agreed within 0.13 meV per atom in nine of ten, but about one magnetic run in fifty ended in another state."}, "notes": ["A learned potential took the relaxation's first steps, and DFT finished it. No distortion of lower symmetry was looked for, except any that an order of spins or orbitals brings, so the crystal may be unstable against one.", "The values with spin–orbit coupling rest on a further run, with no atom moved. All the others leave it out. In our tests on six compounds, our DFT code and VASP differed by 0.01 eV per atom on average in the coupling's effect on the formation energy.", "The hull is built from a list of measured and predicted phases of these elements, in the same method. Most of those were relaxed by a learned potential and then loosely by DFT, which in a few left the potential's cell as it was.", "In our tests the cohesive energies of 22 transition metals missed by 0.4 eV per atom on average, and a compound carries its elements' errors in proportion.", "The states at the Fermi level are averaged over about 0.1 eV.", "The formation energy is relative to bcc W, fcc Ir and hcp Zn.", "Our list of phases has no other structure of this formula, so none was compared."], "values": {"formation_energy_eV_per_atom": -0.336, "energy_above_hull_meV_per_atom": 0, "cohesive_energy_eV_per_atom": 6.26, "band_gap_eV": 0.0, "states_at_fermi_level_per_eV_per_atom": 0.42, "unenhanced_sommerfeld_coefficient_mJ_per_K2_per_mol_of_atoms": 1.0, "density_g_per_cm3": 18.42, "volume_Å3_per_atom": 14.28, "magnetic_order": "none", "formation_energy_with_spin_orbit_eV_per_atom": -0.317, "band_gap_with_spin_orbit_eV": 0.0, "states_at_fermi_level_with_spin_orbit_per_eV_per_atom": 0.45, "dimensions_of_bonding": 3, "is_polar": false, "nearest_neighbours_Å": {"Ir–Zn": 2.66, "W–Ir": 2.7}, "neighbours": {"W": "8 Ir at 2.70 Å and 4 W at 2.83 Å [cuboctahedron]", "Ir": "4 Zn at 2.66 Å, 4 W at 2.70 Å and 4 Ir at 2.83 Å [cuboctahedron]", "Zn": "8 Ir at 2.66 Å and 4 Zn at 2.83 Å [cuboctahedron]"}, "shortest_distances_of_other_pairs_Å": {"W–Zn": 3.58}, "lowest_mixture_of_other_formulas": [{"formula": "WIr2", "space_group": "Pnma", "share_of_atoms": 0.417, "formation_energy_eV_per_atom": -0.367, "structure_is_from": "Alexandria"}, {"formula": "Ir4Zn9", "space_group": "I4/mmm", "share_of_atoms": 0.361, "formation_energy_eV_per_atom": -0.305, "structure_is_from": "our own calculations"}, {"formula": "WIr", "space_group": "Pmma", "share_of_atoms": 0.222, "formation_energy_eV_per_atom": -0.301, "structure_is_from": "the Materials Project"}], "energy_above_that_mixture_meV_per_atom": -6}, "structure": {"cell": {"a": 2.825, "c": 7.157}, "sites": [["W", "1a", 0, 0, 0], ["Ir", "2h", 0.5, 0.5, 0.2542], ["Zn", "1b", 0, 0, 0.5]], "relaxed_in": "r²SCAN", "before_relaxation": {"source": "a calculated one from the Alexandria database", "space_group": "P4/mmm", "cell": {"a": 2.846, "c": 7.253}, "sites": [["W", "1a", 0, 0, 0], ["Ir", "2h", 0.5, 0.5, 0.2526], ["Zn", "1b", 0, 0, 0.5]]}}, "notes_on_the_results": {"notes": ["The relaxed crystal is itself among the listed phases, one from Alexandria.", "No lower state came from starting with parallel or opposed spins."]}, "run_times": {"relaxation_and_ground_state": ["The learned potential PET-MAD, first guess at the structure, which DFT may not use (4 atoms): 10 s on 4 vCPUs (Intel Xeon).", "Our DFT code, r²SCAN single point, 11 runs: from 4 s (4 atoms, 144 k-points, spin-polarised) to 20 s (8 atoms, 400 k-points, spin-polarised, light settings) on 4 vCPUs (AMD EPYC), summing to 95 s.", "Our DFT code, r²SCAN relaxation (4 atoms, 648 k-points, 5 steps): 8 s on 4 vCPUs (AMD EPYC).", "Our DFT code, r²SCAN relaxation (4 atoms, 3,888 k-points, 5 steps): 11 s on 16 vCPUs (Intel Xeon).", "Our DFT code, r²SCAN single point with band energies (4 atoms, 768 k-points, bands at 333 k-points): 9 s on 4 vCPUs (AMD EPYC).", "Our DFT code, r²SCAN single point with density of states (4 atoms, 3,200 k-points): 11 s on 4 vCPUs (AMD EPYC).", "Our DFT code, r²SCAN+SOC single point with density of states (4 atoms, 3,200 k-points): 16 s on 16 vCPUs (AMD EPYC).", "Together these used 16 vCPU-minutes."]}}